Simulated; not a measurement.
{"material": "TaCr2", "space_group": "Fd-3m (227)", "method": "Plane-wave PAW DFT in our DFT code, on a perfect, fully ordered crystal, which may really be disordered, or stable only at another pressure or temperature. The main method, r²SCAN, relaxed it at 0 K within its space group, and searched its primitive cell for a lower electronic or magnetic state. Its Fermi surface is in r²SCAN, PBEsol, LAK (the meta-GGA of Lebeda, Aschebrock and Kümmel), HSE06 and r²SCAN with spin–orbit coupling, all from that structure and any moments, with no further search. Spin–orbit coupling is left out unless it's named. The interpolated bands were cut into sheets at a row of energies, for a thermal mean at 295 K, and Chambers's formula was summed over the electrons' semiclassical orbits on them, without magnetic breakdown. Except in any section on phonons, the scattering isn't calculated. Every state is assumed to have either the same mean free path λ or the same relaxation time, whose size then cancels from the weak-field Hall coefficient. In r²SCAN the sheets are the program's coarser ones, since the run with the usual ones failed. The Hall tensors for assumed scattering in r²SCAN, at 295 K, and any bands' parts of them, come instead from further runs, in which our own code summed the weak-field limit of Chambers's formula over the sheets' triangles, with no orbits. Those sheets were cut at the usual accuracy.", "definitions": "The Hall tensor R is that of E = (R B) × J, and is negative for electrons. Its mean is a third of its trace. The Hall density is 1/|eR|, from that mean, and counts the carriers only for a single round pocket. ρλ is the resistivity times an equal path, and its mean is that of the mean conductivity. The Hall mobility is the size of the mean R over the mean resistivity, so in an anisotropic metal it mixes directions. It's left out where the anisotropy is extreme, or puts it above the mobility for every choice of axes. The ballistic conductance is per area of the named plane. x lies along a, y in the plane of a and b, and z at right angles to both.", "tests": "Our tests, as shares of a Hall tensor's largest component (or of 0.5e-10 m³/C, if that is more), for assumed scattering: in the main method, finer meshes and sheets moved about 4,000 metals' tensors at 0 K by a median 0.3%, about one in 100 by over 10%, and the worst by 56%. Our own sum over the triangles stands in for the orbits where the usual sheets failed, where ρλ differs over tenfold between directions, or where the tensors at 0 and 295 K lie very far apart. In PBEsol, VASP with BoltzTraP2 repeated 131 cells of up to 8 atoms within a median 2.5% for equal paths and 5% for equal times, though a tenth were over about 20% off, and the worst 73%. The finer settings moved the mean transverse magnetoresistance at 100 T nm by a median 0.3% of itself and up to 20%, where it's over 0.001%. HSE06's k-mesh is twice as coarse as the others', and neither it nor the phonons' meshes were tested.", "lab_check": "Our Hall coefficients missed their lab check, which was fixed beforehand for equal paths. In 15 nonmagnetic compounds at room temperature, two of them silicides and none an aluminide, the main method's differed from the measured ones by a median 59%, with one sign wrong, and 5 of 14 elements' signs were wrong too. For equal times the compounds' differed by 57%, with no sign wrong. With the phonons' own scattering they differed by 39%, with no sign wrong, in the 14 that gave a value. Most of the measurements are of films or were read off figures, and three doubtful ones were left out. Other studies of three of our worst misses, which we looked for only afterwards, differ from those used by up to tenfold and lie nearer to ours, so these figures may overstate our errors up to twofold.", "series": ["Crystals in Fd-3m with 2 Ta and 4 X in the primitive cell: Hall coefficients"], "doubts": ["Some of these results are doubtful; see the notes after them."], "with_the_phonons'_scattering": {"method": "The linearised Boltzmann equation was solved at 295 K, at each functional's own 0 K lattice and without spin–orbit coupling, with harmonic phonons and their couplings from density-functional perturbation theory. It leaves out thermal expansion, anharmonicity, defects and all other scattering. The mean free path is ρλ over the resistivity, averaged over three axes.", "by_method": {"r²SCAN": {"Hall_coefficient_1e-10_m3_C": 2.85, "resistivity_uohm_cm": 36.4, "mean_free_path_nm": 2.83, "Hall_mobility_cm2_V_s": 7.8, "cell_lengths_A": [6.893, 6.893, 6.893]}}, "the_resistivity's_lab_check": "This method missed its lab check. At room temperature the main method differed from the measured phonon-limited resistivities of 10 compounds by a factor of 1.6 on average (7 too low). Studies of one compound can differ by 70%. It differed from 16 less certain values, most of which include defects' resistance, by a factor of 1.9 on average (15 too low)."}, "Hall_coefficient_at_295_K_for_assumed_scattering_1e-10_m3_C": {"r²SCAN": {"equal_mean_free_paths": 0.887, "equal_relaxation_times": 2.52}, "PBEsol": {"equal_mean_free_paths": 0.905, "equal_relaxation_times": 2.51}, "LAK": {"equal_mean_free_paths": 0.777, "equal_relaxation_times": 2.43}, "HSE06": {"equal_mean_free_paths": 0.785, "equal_relaxation_times": 2.27}, "r²SCAN with spin–orbit coupling": {"equal_mean_free_paths": 0.92, "equal_relaxation_times": 2.74}}, "its_mean_for_equal_paths": {"sign": "All 5 methods with a value have it positive, though they share that assumption.", "range_across_methods_1e-10_m3_C": 0.143, "as_percent_of_their_mean_size": 17.0}, "from_that_mean": {"r²SCAN": {"sign": "as of holes", "Hall_density_1e22_per_cm3": 7.03, "Hall_density_per_atom": 0.96, "Hall_mobility_for_each_nm_of_path_cm2_V_s": 0.861}, "PBEsol": {"sign": "as of holes", "Hall_density_1e22_per_cm3": 6.9, "Hall_density_per_atom": 0.941, "Hall_mobility_for_each_nm_of_path_cm2_V_s": 0.899}, "LAK": {"sign": "as of holes", "Hall_density_1e22_per_cm3": 8.03, "Hall_density_per_atom": 1.1, "Hall_mobility_for_each_nm_of_path_cm2_V_s": 0.732}, "HSE06": {"sign": "as of holes", "Hall_density_1e22_per_cm3": 7.95, "Hall_density_per_atom": 1.08, "Hall_mobility_for_each_nm_of_path_cm2_V_s": 0.736}, "r²SCAN with spin–orbit coupling": {"sign": "as of holes", "Hall_density_1e22_per_cm3": 6.78, "Hall_density_per_atom": 0.925, "Hall_mobility_for_each_nm_of_path_cm2_V_s": 0.881}}, "by_band_in_r²SCAN_for_equal_paths": {"about": "The bands near the Fermi level, upwards in energy, but for those with next to no part. Two that a screw axis sticks together on a face of the zone count as one.", "bands": [{"percent_of_the_conductivity": 16.3, "part_of_the_mean_Hall_coefficient_1e-10_m3_C": 0.585}, {"percent_of_the_conductivity": 37.9, "part_of_the_mean_Hall_coefficient_1e-10_m3_C": 0.374}, {"percent_of_the_conductivity": 45.8, "part_of_the_mean_Hall_coefficient_1e-10_m3_C": -0.055}, {"percent_of_the_conductivity": 0.0, "part_of_the_mean_Hall_coefficient_1e-10_m3_C": -0.017}]}, "magnetoresistance": {"about": "The rise of the resistivity in a field, in % and to no finer than 0.001, for equal paths. It depends only on the field times the path. A mean is over fields and currents along x, y and z. These values have no lab check.", "transverse_mean": {"r²SCAN": {"100 T nm": 0.36, "1000 T nm": 15.0}, "PBEsol": {"100 T nm": 0.46, "1000 T nm": 17.0}, "LAK": {"100 T nm": 0.27, "1000 T nm": 14.0}, "HSE06": {"100 T nm": 0.26, "1000 T nm": 13.0}, "r²SCAN with spin–orbit coupling": {"100 T nm": 0.34, "1000 T nm": 15.0}}, "longitudinal_mean": {"r²SCAN": {"100 T nm": 0.17, "1000 T nm": 7.8}, "PBEsol": {"100 T nm": 0.24, "1000 T nm": 9.6}, "LAK": {"100 T nm": 0.12, "1000 T nm": 6.0}, "HSE06": {"100 T nm": 0.11, "1000 T nm": 5.7}, "r²SCAN with spin–orbit coupling": {"100 T nm": 0.18, "1000 T nm": 8.0}}}, "Fermi_surface": {"r²SCAN": {"rho_lambda_1e-16_ohm_m2": 10.3, "mean_speed_1e5_m_s": 3.72, "ballistic_conductance_1e15_S_m2": {"(001)": 0.72, "(110)": 0.726, "(111)": 0.725}}, "PBEsol": {"rho_lambda_1e-16_ohm_m2": 10.1, "mean_speed_1e5_m_s": 3.21, "ballistic_conductance_1e15_S_m2": {"(001)": 0.736, "(110)": 0.743, "(111)": 0.739}}, "LAK": {"rho_lambda_1e-16_ohm_m2": 10.6, "mean_speed_1e5_m_s": 4.11, "ballistic_conductance_1e15_S_m2": {"(001)": 0.698, "(110)": 0.704, "(111)": 0.708}}, "HSE06": {"rho_lambda_1e-16_ohm_m2": 10.7, "mean_speed_1e5_m_s": 5.32, "ballistic_conductance_1e15_S_m2": {"(001)": 0.687, "(110)": 0.704, "(111)": 0.71}}, "r²SCAN with spin–orbit coupling": {"rho_lambda_1e-16_ohm_m2": 10.4, "mean_speed_1e5_m_s": 3.4, "ballistic_conductance_1e15_S_m2": {"(001)": 0.709, "(110)": 0.717, "(111)": 0.711}}}, "at_0_K": {"Hall_coefficient_1e-10_m3_C": {"r²SCAN": {"equal_mean_free_paths": 0.436, "equal_relaxation_times": 2.54}}, "largest_change_of_a_component_with_finer_meshes_and_sheets_in_r²SCAN": {"equal_mean_free_paths": {"1e-10_m3_C": 0.0, "percent_of_the_largest_component": 0.1}, "equal_relaxation_times": {"1e-10_m3_C": 0.002, "percent_of_the_largest_component": 0.1}}}, "copper_calculated_likewise": {"Hall_coefficient_at_295_K_1e-10_m3_C": {"with_the_phonons'_scattering": {"r²SCAN": -0.399, "PBEsol": -0.389, "RPBE": -0.477}, "equal_mean_free_paths": {"r²SCAN": -0.357, "PBEsol": -0.358, "LAK": -0.35, "HSE06": -0.375}, "equal_relaxation_times": {"r²SCAN": -0.452, "PBEsol": -0.453, "LAK": -0.444, "HSE06": -0.472}}, "transverse_magnetoresistance_at_100_T_nm_percent": {"r²SCAN": 0.027, "PBEsol": 0.027, "LAK": 0.027, "HSE06": 0.028}}, "structure_in_r²SCAN": {"conventional_cell": {"lengths_A": [6.893, 6.893, 6.893], "angles_deg": [90.0, 90.0, 90.0]}, "primitive_vectors_A": [[0.0, 3.4465, 3.4465], [3.4465, 0.0, 3.4465], [3.4465, 3.4465, 0.0]], "fractional_sites": [["Ta", 0.75, 0.75, 0.75], ["Ta", 0.5, 0.5, 0.5], ["Cr", 0.125, 0.125, 0.125], ["Cr", 0.125, 0.125, 0.625], ["Cr", 0.125, 0.625, 0.125], ["Cr", 0.625, 0.125, 0.125]]}, "notes_on_the_results": {"doubts": ["In HSE06 the program warned of a possible lower state, with a gap or unpaired spins, though true metals can get that warning too. None was searched for."]}, "run_times": ["r²SCAN relaxation of the crystal, with a search for lower electronic states, in our DFT code (6 atoms): 64 s on 32 vCPUs (AMD EPYC 9755).", "r²SCAN Fermi sheets at 295 K, with their orbits in a magnetic field, in our DFT code, in which at least one calculation stopped for want of memory: 47 s on 16 vCPUs (AMD EPYC).", "r²SCAN Fermi sheets at 295 K, with their orbits in a magnetic field, in our DFT code (6 atoms): 72 s on 16 vCPUs (Intel Xeon).", "r²SCAN Fermi sheets at 0 K, with their orbits in a magnetic field, in our DFT code, 2 runs (6 atoms): 11 to 39 s each on 16 vCPUs (AMD EPYC, Intel Xeon).", "PBEsol Fermi sheets at 295 K, with their orbits in a magnetic field, in our DFT code (6 atoms): 293 s on 16 vCPUs (Intel Xeon).", "LAK Fermi sheets at 295 K, with their orbits in a magnetic field, in our DFT code (6 atoms): 92 s on 16 vCPUs (AMD EPYC).", "HSE06 Fermi sheets at 295 K, with their orbits in a magnetic field, in our DFT code (6 atoms): 90 s on 16 vCPUs (AMD EPYC).", "r²SCAN with spin–orbit coupling Fermi sheets at 295 K, with their orbits in a magnetic field, in our DFT code (6 atoms): 128 s on 16 vCPUs (Intel Xeon).", "r²SCAN phonons and their Hall coefficient, in our DFT code (6 atoms): 1,434 s on 32 vCPUs (AMD EPYC).", "r²SCAN Fermi sheets at 295 K, for the sum over their triangles, in our DFT code (6 atoms): 201 s on 16 vCPUs (AMD EPYC)."]}